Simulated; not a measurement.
{"formula": "Hg(NO3)I", "space_group": "Pnma", "property": "Seebeck coefficient against doping and temperature", "of": {"carriers": "electrons"}, "method": {"name": "Boltzmann equation at a constant relaxation time, on r²SCAN's bands with spin–orbit coupling and without rVV10", "program": "The DFT code and BoltzTraP2 26.3.1", "known_error": "In our only tests with gaps over 1 eV in r²SCAN, on three oxides and TiCoSb, whose gaps reach 2.2 eV, it fell short of all 14 measured coefficients, typically by a third. Our checks add no k-points between the lines that a note describes, so a value can occasionally be off by several times what they show, above all where many bands cross near an edge, as in a supercell."}, "notes": ["Each mass is that of one parabolic band with as many electrons and the same conductivity or Seebeck coefficient.", "The values without an axis are for grains of all orientations side by side.", "While one sign of carrier conducts, the coefficient depends on how the relaxation time changes with energy, and not on its length. The second set of values has scattering in proportion to the density of states, which in doped crystals missed measurements by more, nearly always falling short, and sometimes had the wrong sign.", "The highest power factor is sought among the dopings of 10¹⁷ to 10²¹ per cm³ that give the coefficient the carriers' own sign, and leave the Fermi level within 0.5 eV of the gap.", "Doping only moves the Fermi level in the static crystal's bands, which is crude at 10²¹ per cm³. Phonon drag and polarons are left out, and whether the crystal can be so doped or so heated isn't calculated.", "The remaining notes are on the crystal's structure and ground state.", "The gap in r²SCAN+rVV10 is typically 20 to 30% too narrow, by our tests."], "values": {"net_doping_per_cm3": [1e+18, 1e+19, 1e+20, 1e+21], "seebeck_coefficient_microvolt_per_K": {"300 K": [-580, -383, -199, -56], "600 K": [-670, -472, -277, -98], "900 K": [-712, -514, -317, -127]}, "seebeck_coefficient_with_scattering_by_density_of_states_microvolt_per_K": {"300 K": [-510, -314, -140, -36], "600 K": [-620, -422, -232, -75], "900 K": [-673, -475, -280, -101]}, "seebeck_coefficient_by_axis_microvolt_per_K": {"a": {"300 K": [-557, -360, -177, -60], "600 K": [-657, -459, -266, -102], "900 K": [-706, -508, -312, -126]}, "b": {"300 K": [-596, -399, -214, -60], "600 K": [-683, -485, -289, -107], "900 K": [-725, -527, -329, -138]}, "c": {"300 K": [-581, -384, -198, -43], "600 K": [-659, -461, -264, -76], "900 K": [-694, -495, -297, -102]}}, "conductivity_over_relaxation_time_1e18_per_ohm_m_s": {"300 K": [0.022, 0.22, 2.1, 17], "600 K": [0.019, 0.19, 1.8, 16], "900 K": [0.017, 0.17, 1.6, 14]}, "conductivity_over_relaxation_time_by_axis_1e18_per_ohm_m_s": {"a": {"300 K": [0.021, 0.21, 1.8, 12], "600 K": [0.015, 0.15, 1.4, 11], "900 K": [0.013, 0.13, 1.2, 11]}, "b": {"300 K": [0.028, 0.28, 2.8, 25], "600 K": [0.026, 0.26, 2.6, 24], "900 K": [0.025, 0.25, 2.4, 23]}, "c": {"300 K": [0.019, 0.19, 1.8, 13], "600 K": [0.015, 0.15, 1.5, 11], "900 K": [0.012, 0.12, 1.2, 9.5]}}, "fermi_level_above_the_conduction_band_bottom_eV": {"300 K": [-0.11, -0.05, 0.02, 0.16], "600 K": [-0.28, -0.16, -0.03, 0.15], "900 K": [-0.47, -0.29, -0.11, 0.12]}, "conductivity_mass_in_electron_masses": {"300 K": [1.3, 1.3, 1.3, 1.7], "600 K": [1.5, 1.5, 1.5, 1.8], "900 K": [1.7, 1.7, 1.7, 2.0]}, "seebeck_mass_in_electron_masses": {"300 K": [2.0, 2.0, 2.1, 1.9], "600 K": [2.0, 2.0, 2.0, 1.8], "900 K": [1.8, 1.8, 1.8, 1.6]}, "highest_power_factor_over_relaxation_time_1e10_W_per_m_K2_s": {"300 K": 9.1, "600 K": 19, "900 K": 26}, "doping_at_that_power_factor_per_cm3": {"300 K": 2e+20, "600 K": 4e+20, "900 K": 5e+20}, "seebeck_coefficient_at_that_power_factor_microvolt_per_K": {"300 K": -148, "600 K": -166, "900 K": -176}, "gap_of_these_bands_eV": 2.7}, "structure": {"cell": {"a": 7.268, "b": 5.248, "c": 12.547}, "sites": [["Hg", "4c", 0.0949, 0.25, 0.2351], ["N", "4c", 0.071, 0.25, 0.845], ["I", "4c", 0.3727, 0.25, 0.0932], ["O", "4c", 0.4376, 0.25, 0.72], ["O", "8d", 0.1354, 0.0423, 0.8765]], "relaxed_in": "r²SCAN+rVV10", "starting_structure": "a calculated one from the Materials Project"}, "ground_state": {"method": "r²SCAN+rVV10", "program": "dft", "energy_above_hull_meV_per_atom": 0, "magnetic_order": "none"}, "notes_on_the_results": {"notes": ["The bands have a gap of 2.70 eV, against a gap of 2.75 eV without spin–orbit coupling.", "The sums count the calculated bands' states within 1.2 eV of the band edges, with BoltzTraP2's limit on the Fermi function's argument (fd._FD_XMAX) set to 60. For the second set, our script finds the mean squared velocity at each energy in bins of 0.005 meV, on up to eight randomly shifted k-meshes.", "BoltzTraP2 interpolated the bands from 287 k-points that symmetry leaves distinct, and misses further points near the edges by about 1 meV. The crystal's lattice planes lie up to 12.5 Å apart, so each k-point near a band edge was put on a line of 12 across the zone, at right angles to those planes. As a check, the sums were repeated with lines of half as many, and with a Fourier series that is smoother from one line to the next, each time with other random shifts. That changes the given tables of Seebeck coefficients and conductivities by 2% or less, with a coefficient's size taken as at least 86 μV/K and at most 500."]}, "run_times": {"this_property": ["r²SCAN single point (24 atoms, 24 k-points): 14 s on 4 vCPUs (AMD EPYC).", "r²SCAN single point (24 atoms, 105 k-points): 10 s on 16 vCPUs (AMD EPYC).", "r²SCAN single point with band energies, 2 runs (24 atoms, 24 k-points): 16 s (bands at 35 k-points) and 20 s (bands at 60 k-points) on 16 vCPUs (AMD EPYC).", "r²SCAN+SOC single point with band energies, 3 runs (24 atoms, 24 k-points): from 33 s (bands at 39 k-points) to 55 s (bands at 24 k-points) on 16 vCPUs, summing to 2.3 min.", "r²SCAN+SOC single point with band energies (24 atoms, 24 k-points, bands at 167 k-points): 7.4 min on 16 vCPUs (Intel Xeon).", "BoltzTraP2, band interpolation and Boltzmann transport, 3 runs (24 atoms, 16 bands): from 20 s to 24 s (both of those: 287 irreducible k-points) on 4 vCPUs (AMD EPYC), summing to 67 s.", "Together these used 2.9 vCPU-hours."]}}